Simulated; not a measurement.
{"material": "amorphous Si₆₉Li₂₄B₇ oxide", "family": "silicate glasses and oxynitrides", "design": {"base": "Si", "second": "Li", "second_percent": 24, "third": "B", "third_percent": 7, "fourth": null, "fourth_percent": 0, "nitrogen": 0}, "nominal_atomic_percent": {"B": 2.69, "Li": 9.21, "O": 61.61, "Si": 26.49}, "method": "One cell of this glass, which learned potentials quenched from the melt and DFT then relaxed. One cell's values scatter about the glass's. Springs kept the hot anions from pairing. So fast a quench leaves more disorder than a real glass has, and the composition may really crystallise or unmix. VASP then calculated the cells in r²SCAN+rVV10 at one k-point, without spin. A cell counts as relaxed if no force is over 0.15 eV/Å. A learned potential proposes how the ions follow a strain or a field, and directions in which it slides are pinned. That can leave one cell's modulus a fifth too high. The moduli are Voigt's averages, an upper bound. Neighbours are counted within 1.32 times the cation's usual distance to its three nearest anions, and their means are over the cations. The mean bond length averages each kind of bond's median. The formation energy is from the elements' crystals and molecules, whose runs had their own cutoff and k-meshes, with no correction. The electrons' responses are plain r²SCAN's. The spectrum is of independent electrons on a finer mesh, with the empty bands raised by HSE06's shift. Tauc's line is fitted where α is 30,000 to 200,000 per cm, and no gap is given where it ends well below the cells' lowest transitions. The index is at 633 nm, from ε∞ in a finite field, with that spectrum's dispersion.", "check_against_measurements": {"summary": "Against measurements on dense films and bulk glasses of oxides and oxynitrides, this method's mean error, and its root-mean-square error in a change, were: density 1% low and 5% (45 cases); Young's modulus 18% low and 21% (29 cases); index 1% high and 3% (34 cases); dielectric constant κ 3% low and 37% (76 cases); Tauc gap 13% low and 23% (31 cases, and 1 with no value). Over amorphous materials of all sorts, they were 1% high and 2% for 50 bond lengths, and 1% high and 13% for 53 coordination numbers. No formation energy or thermal conductivity was compared.", "properties": {"density": {"bar": "met", "least_change_taken_as_resolved": "12%"}, "Young's modulus": {"bar": "missed, with an error in a change of 21% (23% among films), against a bar of 11% and 64% for predicting no change", "least_change_taken_as_resolved": "26%"}, "refractive index": {"bar": "missed, with an error in a change of 4.1% among films, against a bar of 3.5% and 19% for predicting no change", "least_change_taken_as_resolved": "7%"}, "dielectric constant κ": {"bar": "missed, with an error in a change of 37% (45% among films), against a bar of 15% and 90% for predicting no change", "least_change_taken_as_resolved": "57%"}, "Tauc gap": {"bar": "missed, with an error in a change of 23%, against a bar of 9% and 39% for predicting no change", "least_change_taken_as_resolved": "26%"}, "mean bond length": {"bar": "missed, with an error in a change of 2.7% among films, against a bar of 2% and 22% for predicting no change", "least_change_taken_as_resolved": "4%"}, "mean coordination number": {"bar": "missed, with an error in a change of 13% (15% among films), against a bar of 10% and 69% for predicting no change", "least_change_taken_as_resolved": "17%"}}}, "atoms_in_the_cell": {"B": 3, "Li": 9, "O": 61, "Si": 26}, "density_g_per_cm3": 2.176, "youngs_modulus_gpa": 52.957, "mean_coordination": 3.684, "mean_bond_length_angstrom": 1.664, "formation_energy_ev_per_atom": -2.863, "bulk_modulus_gpa": 22.788, "shear_modulus_gpa": 23.797, "failures": [], "structure_from_the_learned_potential": {"cubic_cell_side_angstrom": 11.116, "positions_angstrom": {"B": [[8.496, 6.849, 10.079], [3.055, 4.233, 0.177], [10.467, 8.134, 9.276]], "Li": [[9.977, 0.314, 0.312], [2.107, 9.401, 3.793], [5.405, 2.264, 3.286], [10.911, 5.525, 9.601], [2.473, 1.062, 4.213], [5.75, 3.231, 0.34], [4.311, 8.708, 3.012], [4.99, 1.306, 5.598], [0.973, 5.33, 1.066]], "O": [[1.936, 6.488, 6.086], [3.106, 7.814, 4.072], [9.785, 6.989, 2.265], [10.881, 2.074, 0.731], [4.369, 0.099, 0.244], [0.816, 6.56, 3.668], [2.101, 10.183, 10.571], [2.008, 1.017, 7.452], [3.704, 2.464, 4.532], [2.941, 5.786, 8.488], [11.076, 0.04, 8.752], [5.083, 6.314, 10.071], [5.66, 5.804, 7.628], [9.956, 10.376, 6.357], [9.518, 6.056, 4.677], [3.165, 7.978, 9.852], [8.141, 3.737, 4.127], [8.467, 10.563, 4.208], [6.456, 9.57, 10.991], [7.66, 5.067, 6.254], [9.367, 4.456, 8.492], [7.647, 2.481, 8.127], [6.298, 0.411, 7.275], [2.072, 0.962, 1.215], [9.837, 7.07, 9.858], [8.809, 2.833, 10.462], [3.021, 9.815, 2.096], [7.475, 8.234, 1.897], [6.904, 4.468, 9.615], [1.497, 1.933, 9.895], [0.612, 4.979, 7.794], [5.171, 4.421, 5.434], [9.756, 8.912, 8.455], [8.537, 0.05, 8.52], [6.096, 9.362, 4.247], [2.186, 9.566, 7.859], [5.781, 8.905, 6.874], [4.039, 10.863, 6.531], [4.852, 10.134, 8.994], [7.483, 5.66, 2.539], [2.767, 4.034, 6.499], [1.982, 3.584, 0.857], [10.751, 4.614, 11.11], [1.851, 10.656, 5.221], [2.71, 5.625, 11.099], [4.124, 3.665, 10.869], [8.161, 6.397, 0.188], [6.133, 0.9, 4.279], [0.673, 8.209, 9.527], [6.054, 6.896, 5.241], [6.923, 10.741, 2.114], [9.022, 9.993, 0.531], [6.428, 0.887, 9.881], [6.405, 3.255, 2.082], [10.969, 2.448, 7.899], [8.105, 8.524, 5.774], [7.562, 6.918, 9.096], [9.059, 3.664, 1.8], [2.957, 5.083, 4.11], [10.32, 8.575, 4.382], [10.011, 3.9, 5.975]], "Si": [[2.112, 5.337, 7.197], [1.38, 2.153, 0.387], [9.846, 10.435, 7.966], [8.177, 3.58, 9.18], [2.404, 10.727, 6.696], [8.827, 4.699, 5.201], [7.236, 0.966, 8.47], [6.118, 5.529, 6.105], [5.519, 10.712, 10.371], [2.91, 10.714, 0.809], [10.534, 3.919, 7.478], [7.592, 9.666, 1.074], [9.885, 3.394, 0.468], [6.896, 10.767, 3.732], [3.482, 6.408, 9.878], [9.238, 9.521, 5.162], [3.629, 3.953, 5.086], [10.399, 7.059, 3.77], [2.28, 6.547, 4.463], [7.676, 4.022, 2.585], [6.284, 5.898, 9.104], [6.507, 8.416, 5.506], [5.233, 10.294, 7.441], [8.241, 6.832, 1.747], [0.878, 1.371, 8.522], [2.059, 9.063, 9.406]]}}, "structure_relaxed_by_dft": {"cubic_cell_side_angstrom": 11.118, "positions_angstrom": {"B": [[8.496, 6.844, 10.078], [3.06, 4.228, 0.167], [10.471, 8.131, 9.291]], "Li": [[10.022, 0.283, 0.332], [2.119, 9.406, 3.789], [5.385, 2.267, 3.277], [10.945, 5.541, 9.597], [2.435, 1.072, 4.232], [5.747, 3.222, 0.324], [4.333, 8.719, 3.021], [4.987, 1.307, 5.603], [1.001, 5.324, 1.059]], "O": [[1.944, 6.498, 6.096], [3.115, 7.819, 4.081], [9.78, 6.989, 2.268], [10.883, 2.071, 0.718], [4.363, 0.109, 0.236], [0.814, 6.565, 3.678], [2.091, 10.189, 10.584], [2.006, 1.013, 7.455], [3.697, 2.464, 4.535], [2.935, 5.799, 8.503], [11.079, 0.05, 8.771], [5.083, 6.318, 10.083], [5.65, 5.811, 7.626], [9.969, 10.37, 6.375], [9.513, 6.059, 4.683], [3.176, 7.992, 9.865], [8.146, 3.734, 4.121], [8.475, 10.574, 4.225], [6.451, 9.581, 10.992], [7.656, 5.059, 6.257], [9.364, 4.465, 8.49], [7.643, 2.488, 8.117], [6.295, 0.406, 7.269], [2.07, 0.962, 1.218], [9.84, 7.057, 9.855], [8.808, 2.837, 10.456], [3.035, 9.817, 2.099], [7.473, 8.233, 1.888], [6.902, 4.474, 9.61], [1.514, 1.942, 9.897], [0.612, 4.983, 7.795], [5.17, 4.422, 5.433], [9.757, 8.928, 8.489], [8.538, 0.065, 8.518], [6.116, 9.36, 4.233], [2.18, 9.567, 7.871], [5.769, 8.904, 6.862], [4.03, 10.861, 6.531], [4.848, 10.138, 8.993], [7.482, 5.656, 2.539], [2.775, 4.042, 6.515], [1.99, 3.581, 0.865], [10.765, 4.609, 11.105], [1.834, 10.645, 5.23], [2.709, 5.627, 11.11], [4.12, 3.659, 10.839], [8.164, 6.388, 0.186], [6.133, 0.899, 4.27], [0.679, 8.201, 9.535], [6.064, 6.894, 5.232], [6.963, 10.748, 2.107], [9.032, 9.961, 0.499], [6.423, 0.896, 9.875], [6.406, 3.246, 2.071], [10.972, 2.455, 7.909], [8.105, 8.53, 5.785], [7.554, 6.926, 9.098], [9.062, 3.665, 1.793], [2.946, 5.085, 4.124], [10.318, 8.575, 4.389], [10.016, 3.898, 5.975]], "Si": [[2.114, 5.346, 7.209], [1.384, 2.154, 0.386], [9.849, 10.443, 7.986], [8.174, 3.586, 9.174], [2.398, 10.722, 6.703], [8.827, 4.695, 5.203], [7.232, 0.973, 8.462], [6.118, 5.531, 6.106], [5.517, 10.723, 10.366], [2.911, 10.719, 0.811], [10.533, 3.925, 7.482], [7.599, 9.66, 1.061], [9.887, 3.393, 0.459], [6.91, 10.772, 3.725], [3.482, 6.417, 9.893], [9.245, 9.525, 5.176], [3.625, 3.955, 5.096], [10.396, 7.058, 3.773], [2.279, 6.555, 4.47], [7.677, 4.018, 2.579], [6.277, 5.904, 9.104], [6.51, 8.417, 5.501], [5.228, 10.293, 7.438], [8.237, 6.828, 1.743], [0.881, 1.377, 8.528], [2.056, 9.065, 9.42]]}}, "run_times": ["melt and quench on the learned potential PET-MAD-S 1.6 (with VASP's single points, to correct its pressure), 6 runs (99 to 102 atoms): 7,574 to 13,119 s each on 4 vCPUs (AMD EPYC).", "r²SCAN+rVV10 relaxation in VASP, 6 runs (99 to 102 atoms): 207 to 628 s each on 16 vCPUs (AMD EPYC, Intel Xeon).", "r²SCAN response to a field in VASP, 4 runs (99 to 102 atoms): 1,266 to 1,541 s each on 16 vCPUs (AMD EPYC).", "r²SCAN+rVV10 force constants in VASP, 4 runs (99 to 102 atoms): 396 to 866 s each on 16 vCPUs (AMD EPYC, Intel Xeon).", "r²SCAN+rVV10 elastic constants in VASP, with no result: 888 s on 16 vCPUs (AMD EPYC).", "HSE06 levels in VASP, 4 runs (99 to 102 atoms): 145 to 161 s each on 16 vCPUs (AMD EPYC).", "r²SCAN optical spectrum in VASP, 4 runs (99 to 102 atoms): 369 to 850 s each on 16 vCPUs (AMD EPYC, Intel Xeon).", "r²SCAN+rVV10 elastic constants in VASP, 5 runs (99 to 102 atoms): 730 to 1,057 s each on 16 vCPUs (AMD EPYC, Intel Xeon).", "r²SCAN response to a field in VASP (again, by damped steps, as the Born charges had missed their sum rule), 2 runs (101 to 102 atoms): 1,582 to 2,346 s each on 16 vCPUs (AMD EPYC, Intel Xeon)."]}